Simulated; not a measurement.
{"formula": "SrGdCuSe2S", "space_group": "Cmcm", "property": "magnetic ground state among collinear orders", "method": {"name": "r²SCAN", "program": "dft", "known_error": "On compounds whose moments are Gd's in our tests, it told rightly whether a magnet has a net moment or is an antiferromagnet in 74 of 88, and gave a net moment to 14 of the 68 antiferromagnets. Its competing phases and elements may have used any of our builds. Put on one zero, their energies agreed within 0.13 meV per atom in nine of ten, but about one magnetic run in fifty ended in another state."}, "notes": ["The moments are spins alone, and a site's is that within a sphere whose radius is about 0.4 of its atom's shortest bond.", "The gap in r²SCAN is typically 20 to 30% too narrow, by our tests."], "caution": "Some of these results are doubtful; see the notes after them.", "structure": {"cell": {"a": 4.062, "b": 13.406, "c": 10.414}, "sites": [["Sr", "4c", 0, 0.2616, 0.25], ["Gd", "4a", 0, 0, 0], ["Cu", "4c", 0, 0.5255, 0.25], ["Se", "8f", 0, 0.3577, 0.5685], ["S", "4c", 0, 0.9292, 0.25]], "relaxed_in": "r²SCAN", "starting_structure": "a calculated one from the Open Quantum Materials Database"}, "values": {"magnetic_order": "antiferromagnetic", "kind_of_order_is_decided_in_this_method": true, "net_moment_μB_per_formula_unit": 0.0, "site_moments_μB": {"Gd": [6.96, -6.96]}, "list_of_orders": [{"order": "spins opposed in all of the Gd–Gd pairs at 4.06 Å, all at 5.21 Å and half at 7.00 Å", "energy_meV_per_magnetic_atom": -1.0}, {"order": "the ground state's order (spins opposed in none of the Gd–Gd pairs at 4.06 Å, all at 5.21 Å and none at 7.00 Å)", "energy_meV_per_magnetic_atom": -0.9}, {"order": "spins opposed in none of the Gd–Gd pairs at 4.06 Å, all at 5.21 Å and all at 7.00 Å", "energy_meV_per_magnetic_atom": -0.8}, {"order": "spins opposed in all of the Gd–Gd pairs at 4.06 Å, half at 5.21 Å and half at 7.00 Å", "energy_meV_per_magnetic_atom": -0.7}, {"order": "parallel spins", "energy_meV_per_magnetic_atom": 0}]}, "ground_state": {"method": "r²SCAN", "program": "dft", "energy_above_hull_meV_per_atom": 0}, "notes_on_the_results": {"notes": ["By their coarse meshes of k-points, the list's energies can be several meV off.", "Spins are parallel out to 4.06 Å, and opposed in all of the Gd–Gd pairs at 5.21 Å and in all at 6.60 Å. The spins form alternating (001) layers, 5.2 Å apart.", "This is the lowest state found from nine collinear starts. The list's distances and energies, per Gd, are from rougher runs with fewer k-points, on the structure relaxed from parallel spins. With the full k-points, and relaxed only where that promised a gain, this state lies 0.6 meV per Gd below parallel spins. Relaxing this order promised next to no gain, so its structure is the one to which the parallel start relaxed. The order that is lowest in the list has no final run to set against this one, so the pattern of the opposed spins is in doubt. The list leaves out further states, from −0.6 up."]}}